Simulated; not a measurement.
{"formula": "AlPSe4", "space_group": "P-42c", "property": "Seebeck coefficient against doping and temperature", "of": {"carriers": "electrons"}, "method": {"name": "Boltzmann equation at a constant relaxation time, on r²SCAN's bands with spin–orbit coupling and without rVV10", "program": "The DFT code and BoltzTraP2 26.3.1", "known_error": "In our only tests with gaps over 1 eV in r²SCAN, on three oxides and TiCoSb, whose gaps reach 2.2 eV, it fell short of all 14 measured coefficients, typically by a third. Our checks add no k-points between the lines that a note describes, so a value can occasionally be off by several times what they show, above all where many bands cross near an edge, as in a supercell."}, "notes": ["Each mass is that of one parabolic band with as many electrons and the same conductivity or Seebeck coefficient.", "The values without an axis are for grains of all orientations side by side.", "While one sign of carrier conducts, the coefficient depends on how the relaxation time changes with energy, and not on its length. The second set of values has scattering in proportion to the density of states, which in doped crystals missed measurements by more, nearly always falling short, and sometimes had the wrong sign.", "The highest power factor is sought among the dopings of 10¹⁷ to 10²¹ per cm³ that give the coefficient the carriers' own sign, and leave the Fermi level within 0.5 eV of the gap.", "Doping only moves the Fermi level in the static crystal's bands, which is crude at 10²¹ per cm³. Phonon drag and polarons are left out, and whether the crystal can be so doped or so heated isn't calculated.", "The remaining notes are on the crystal's structure and ground state.", "The gap in r²SCAN+rVV10 is typically 20 to 30% too narrow, by our tests."], "structure": {"cell": {"a": 6.046, "c": 9.042}, "sites": [["Al", "2a", 0, 0, 0.25], ["P", "2b", 0.5, 0, 0.25], ["Se", "8n", 0.2048, 0.271, 0.6134]], "relaxed_in": "r²SCAN+rVV10", "starting_structure": "a guess, made by putting other elements into another crystal's structure, and relaxing or resizing it with learned potentials"}, "values": {"net_doping_per_cm3": [1e+18, 1e+19, 1e+20, 1e+21], "seebeck_coefficient_microvolt_per_K": {"300 K": [-474, -279, -110, -23], "600 K": [-566, -368, -182, -46], "900 K": [-621, -423, -231, -73]}, "seebeck_coefficient_with_scattering_by_density_of_states_microvolt_per_K": {"300 K": [-425, -231, -71, 22], "600 K": [-509, -312, -127, 20], "900 K": [-560, -362, -170, -2]}, "seebeck_coefficient_by_axis_microvolt_per_K": {"a": {"300 K": [-474, -279, -110, -22], "600 K": [-565, -367, -180, -46], "900 K": [-620, -422, -230, -73]}, "c": {"300 K": [-474, -280, -111, -24], "600 K": [-567, -370, -183, -47], "900 K": [-622, -424, -232, -73]}}, "conductivity_over_relaxation_time_1e18_per_ohm_m_s": {"300 K": [0.032, 0.31, 3.0, 17], "600 K": [0.028, 0.28, 2.6, 15], "900 K": [0.023, 0.23, 2.1, 13]}, "conductivity_over_relaxation_time_by_axis_1e18_per_ohm_m_s": {"a": {"300 K": [0.026, 0.26, 2.4, 14], "600 K": [0.023, 0.23, 2.2, 12], "900 K": [0.019, 0.19, 1.7, 10]}, "c": {"300 K": [0.043, 0.42, 4.0, 25], "600 K": [0.038, 0.38, 3.6, 21], "900 K": [0.031, 0.31, 2.9, 18]}}, "undoped_seebeck_coefficient_microvolt_per_K": {"900 K": -401}, "undoped_seebeck_coefficient_with_scattering_by_density_of_states_microvolt_per_K": {"900 K": -599}, "undoped_seebeck_coefficient_by_axis_microvolt_per_K": {"a": {"900 K": -426}, "c": {"900 K": -371}}, "undoped_conductivity_over_relaxation_time_1e18_per_ohm_m_s": {"900 K": 5.4e-05}, "undoped_conductivity_over_relaxation_time_by_axis_1e18_per_ohm_m_s": {"a": {"900 K": 4.4e-05}, "c": {"900 K": 7.5e-05}}, "undoped_carriers_of_each_sign_per_cm3": {"900 K": 1600000000000000.0}, "fermi_level_above_the_conduction_band_bottom_eV": {"300 K": [-0.08, -0.01, 0.08, 0.32], "600 K": [-0.21, -0.09, 0.05, 0.29], "900 K": [-0.38, -0.2, -0.01, 0.25]}, "conductivity_mass_in_electron_masses": {"300 K": [0.89, 0.9, 0.95, 1.6], "600 K": [1.0, 1.0, 1.1, 1.9], "900 K": [1.2, 1.2, 1.3, 2.2]}, "seebeck_mass_in_electron_masses": {"300 K": [0.86, 0.86, 0.88, 0.76], "600 K": [0.87, 0.88, 0.88, 0.78], "900 K": [0.89, 0.89, 0.9, 0.84]}, "highest_power_factor_over_relaxation_time_1e10_W_per_m_K2_s": {"300 K": 3.7, "600 K": 8.9, "900 K": 13}, "doping_at_that_power_factor_per_cm3": {"300 K": 7e+19, "600 K": 1e+20, "900 K": 2e+20}, "seebeck_coefficient_at_that_power_factor_microvolt_per_K": {"300 K": -137, "600 K": -154, "900 K": -169}, "gap_of_these_bands_eV": 1.82}, "ground_state": {"method": "r²SCAN+rVV10", "program": "dft", "energy_above_hull_meV_per_atom": 0, "magnetic_order": "none"}, "notes_on_the_results": {"notes": ["The bands have a gap of 1.82 eV, against a gap of 1.82 eV without spin–orbit coupling.", "Within 0.3 eV of their bottom, the conduction bands have minima at Γ (one valley).", "The sums count the calculated bands' states within 1.2 eV of the band edges, with BoltzTraP2's limit on the Fermi function's argument (fd._FD_XMAX) set to 60. For the second set, our script finds the mean squared velocity at each energy in bins of 0.005 meV, on up to eight randomly shifted k-meshes.", "BoltzTraP2 interpolated the bands from 212 k-points that symmetry leaves distinct, and misses further points near the edges by about 1 meV. The crystal's lattice planes lie up to 9.0 Å apart, so each k-point near a band edge was put on a line of 12 across the zone, at right angles to those planes. As a check, the sums were repeated with lines of half as many, and with a Fourier series that is smoother from one line to the next, each time with other random shifts. That changes the given tables of Seebeck coefficients and conductivities by 3% or less, with a coefficient's size taken as at least 86 μV/K and at most 500.", "The undoped values hang on the gap, and the coefficient above all on the assumption that electrons and holes have the same relaxation time. At 900 K they hold only for a perfect crystal, since a real one's defects can outnumber so few carriers. At 300 and 600 K so few carriers cross the gap that they aren't given."]}, "run_times": {"this_property": ["r²SCAN single point, 2 runs (12 atoms): 11 s (36 k-points) and 18 s (108 k-points) on 4 vCPUs (AMD EPYC).", "r²SCAN single point with band energies, 2 runs (12 atoms, 36 k-points): 24 s (bands at 12 k-points) and 41 s (bands at 42 k-points) on 4 vCPUs (AMD EPYC).", "r²SCAN+SOC single point with band energies, 3 runs (12 atoms, 36 k-points): from 16 s (bands at 20 k-points) to 42 s (bands at 64 k-points) on 16 vCPUs (AMD EPYC), summing to 75 s.", "r²SCAN+SOC single point with band energies (12 atoms, 36 k-points, bands at 151 k-points): 6.0 min on 16 vCPUs (Intel Xeon).", "BoltzTraP2, band interpolation and Boltzmann transport, 3 runs (12 atoms, 22 bands): from 14 s to 18 s (both of those: 212 irreducible k-points) on 4 vCPUs (AMD EPYC), summing to 49 s.", "BoltzTraP2, band interpolation and search for valleys (12 atoms, 22 bands, 67 irreducible k-points): 2 s on 4 vCPUs (AMD EPYC).", "Together these used 2.1 vCPU-hours."]}}